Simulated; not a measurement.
{"formula": "K2Ac2RhO7", "space_group": "R-3c", "property": "band gap", "method": {"name": "HSE06, without phonons or spin–orbit coupling", "program": "dft", "known_error": "In our one test on a magnet of a 4d or 5d metal HSE06's gap was about 2 eV wider than the measured one, and in 44 magnetic insulators of 3d metals it missed by 0.7 eV on average."}, "notes": ["Whether the gap is direct is judged in the zone of the magnetic cell, which is twice as large as the crystal's primitive cell and folds its bands.", "Spin–orbit coupling, which is left out, may change this gap.", "The remaining notes are on the crystal's structure and ground state.", "The magnetic orders were compared without spin–orbit coupling, which is strong on Rh, and can change which is lowest.", "r²SCAN can choose the wrong magnetic order, or give one to a crystal that really has none."], "caution": "Some of these results are doubtful; see the notes after them.", "values": {"band_gap_eV": 1.22, "gap_type": "direct", "least_direct_gap_eV": 1.22, "band_gap_with_spin_orbit_eV": null}, "structure": {"cell": {"a": 5.709, "c": 39.757}, "sites": [["K", "12c", 0, 0, 0.0861], ["Rh", "6b", 0, 0, 0], ["Ac", "12c", 0, 0, 0.1914], ["O", "6a", 0, 0, 0.25], ["O", "36f", 0.0136, 0.4699, 0.194]], "relaxed_in": "r²SCAN", "starting_structure": "a guess, made by putting other elements into another crystal's structure, and relaxing or resizing it with learned potentials"}, "ground_state": {"method": "r²SCAN", "program": "dft", "energy_above_hull_meV_per_atom": 0, "band_gap_eV": 0.44, "band_gap_with_spin_orbit_eV": 0.41, "magnetic_order": "antiferromagnetic"}, "notes_on_the_results": {"notes": ["HSE06 can hold up moments and open a false gap in a compound of a 4d or 5d metal that is really a metal, as many ruthenates and molybdates are.", "HSE06 with spin–orbit coupling isn't set up here for magnets. The change that the coupling makes in r²SCAN would leave a gap of 1.19 eV, but what it does to this partly filled shell there needn't hold in HSE06."]}, "run_times": {"this_property": ["HSE06 single point with band energies (48 atoms, 9 k-points, bands at 3 k-points, spin-polarised): 3.8 min on 32 vCPUs (Intel Xeon)."]}}